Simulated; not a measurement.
{"formula": "CsBiSiO4", "space_group": "P2_1/m", "property": "refractive index and optical absorption", "method": {"name": "r²SCAN by independent particles, moved to HSE06's gap, without excitons, local fields, phonons or spin–orbit coupling", "program": "dft", "known_error": "In our tests on 54 crystals with direct gaps over 1.2 eV, it missed the refractive index measured below the gap by 3% on average, while Abbe numbers were about a quarter too high, and absorption near the edge was often only half the measured."}, "notes": ["If p, d or f levels of Bi form a band edge, spin–orbit coupling mixes them, which can brighten a weak or forbidden transition, though not one that parity forbids, and can shrink the spread between polarisations.", "The onsets share the error of HSE06's gap. In our tests on 56 compounds of Tl, Pb or Bi, HSE06 without spin–orbit coupling missed the measured gap by 0.5 eV on average, and was usually too wide.", "Coordinates of k are in the reciprocal axes of the conventional cell.", "The remaining notes are on the crystal's structure and ground state.", "With spin–orbit coupling a gap in r²SCAN is usually too narrow, so it needn't be nearer the real one than the gap without."], "caution": "Some of these results are doubtful; see the notes after them.", "structure": {"cell": {"a": 6.226, "b": 5.729, "c": 7.86, "beta": 108.1}, "sites": [["Cs", "2e", 0.2154, 0.25, 0.457], ["Bi", "2e", 0.2621, 0.25, 0.9688], ["Si", "2e", 0.7611, 0.25, 0.8443], ["O", "2e", 0.894, 0.25, 0.6989], ["O", "2e", 0.9544, 0.25, 0.0449], ["O", "4f", 0.4022, 0.5199, 0.1678]], "relaxed_in": "r²SCAN", "starting_structure": "a calculated one from the Alexandria database"}, "values": {"refractive_index_at_long_wavelengths": 1.8, "electronic_permittivity": 3.25, "refractive_index_at_589_nm": 1.84, "refractive_index_at_589_nm_by_polarisation": {"along c": 1.81, "along b": 1.83, "perpendicular to the bc plane": 1.88}, "birefringence_at_long_wavelengths": 0.059, "birefringence_at_589_nm": 0.066, "abbe_number": 33, "onset_of_direct_absorption_at_1_per_μm_eV": 4.9, "onset_above_band_gap_eV": 0.05, "onset_of_direct_absorption_at_10_per_μm_eV": 5.63, "direct_absorption_at_589_nm_per_μm": 0, "efficiency_of_an_ideal_solar_cell_0.5_μm_thick_by_direct_absorption_percent": 0.0}, "ground_state": {"method": "r²SCAN", "program": "dft", "energy_above_hull_meV_per_atom": 22, "magnetic_order": "none"}, "notes_on_the_results": {"notes": ["Every transition is moved up by 0.79 eV, which makes the least direct gap 4.89 eV, as in HSE06. The band gap in HSE06 is 4.86 eV, and without phonons nothing is absorbed between the two.", "The transition across r²SCAN's least direct gap, at a point near k = (0.5, 0.34, −0.5), is weak: its Kane energy 2|p|²/m is 0.58 eV, as a mean over polarisations. The first transition at that point whose mean Kane energy is 1 eV or more lies 0.91 eV higher.", "Some polarisation reaches 1 per μm at 4.89 eV, and at 5.31 eV all of them do, a spread of 0.42 eV. The first polarisation lies at 4° from a and the last perpendicular to the ab plane, 87° apart.", "Up to 12 eV, the mean ε₂, smoothed by 0.1 eV, has peaks of 4.4 at 7.0 eV and 3.1 at 8.1 eV.", "Spin–orbit coupling, which is left out, narrows the least direct gap by 0.42 eV, and may move the onsets by as much.", "The remaining notes are on the crystal's structure and ground state.", "Without spin–orbit coupling, a wide gap in r²SCAN of an oxide of Bi is typically within about 10% of the measured edge of absorption."]}, "run_times": {"this_property": ["HSE06 single point with band energies (14 atoms, 24 k-points, bands at 7 k-points): 11 s on 16 vCPUs (AMD EPYC).", "r²SCAN single point with independent-particle optics (14 atoms, 72 k-points, 36-point k-mesh for the optics, 105 bands, k·p interpolation between the k-points): 58 s on 4 vCPUs (Intel Xeon).", "r²SCAN single point with independent-particle optics (14 atoms, 72 k-points, 1 k-point for the optics, 29 empty bands): 27 s on 4 vCPUs (Intel Xeon).", "Together these used 8.6 vCPU-minutes."]}}